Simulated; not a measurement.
{"film": "amorphous Ga–Zn oxide (Ga:Zn = 2:1)", "defect": "one added H", "series": "Added H atoms in amorphous Ga–Zn oxide (Ga:Zn = 2:1), from site to site", "method": "Plane-wave PAW DFT in our DFT code, at the one k-point (¼, ¼, ¼) and at the film's own fixed lattice. r²SCAN found the structures, with the middle of a smooth cutoff at 330 eV in the searches and then at 540 eV. HSE06, DD-PBE0 and HISS are single points at those structures, at 510 eV. DD-PBE0 has 1/ε∞ = 0.313 of exact exchange, by the film's calculated ε∞, and HISS is a double range-separated hybrid. An even number of electrons was relaxed without spin, and then tested for a lower magnetic state in r²SCAN, but in the hybrids only at saddles with a narrow gap. \"HSE06, relaxed\" is no single point, but has each structure converged again in HSE06. At each charge DFT relaxed starting structures about the site, and for a full shell that stayed there a learned potential proposed more. The lowest form at the site was taken, which needn't be the lowest in the cell. Where hops were searched, it then settled, step by step, into any lower minimum that it reaches with its electrons kept, either over less than 0.2 eV or, if that minimum is no hop away, by a way no higher than its lowest hop. Values are for the settled form unless they say otherwise. H was searched throughout one sphere, of radius 3.5 Å about an O, so its forms lie at different places. At +1 it's a hydroxyl. At −1 it was searched as H⁻ on metal, and separately as a hydroxyl beside two electrons that metals trap within 4.2 Å of the H, and a level takes the lower of those in each method unless it says otherwise. That second search mostly began by drawing two metals together as the O between them made way. It had no learned potential, hops or settling, so how fast its form arises is unknown, and charge 0 wasn't started from it. A formation energy has the Fermi level at the conduction edge, counts O from ½O₂ and H from ½H₂ at rest, and has Kumagai and Oba's correction for a charge's images. A level (q/q′) is the Fermi level at which those charges tie. Levels are counted from the same method's conduction edge in the perfect cell, with its atoms at rest, so a negative one is in the gap and a positive one in the band. That edge is at Γ, from a 2×2×2 mesh. Electrons that spread over more than a quarter of the atoms are the band's, and give no value. Atoms' shares and charges, lengths and harmonic wavenumbers are r²SCAN's. A free energy adds the ideal gas and three modes for each atom that comes or goes, and no other change in the film's vibrations or edges. To see whether the glass itself had relaxed, each full shell's form was undone, with any missing O put back in the best of up to 25 holes. A form one hop away wasn't, and may include such a gain. It's the end of one of the lowest few hops, and others may end lower. In, Ga and Zn count as bonded to O within 2.65, 2.35 and 2.5 Å, and to H within 2.45, 2.2 and 2.25. A bond to O is broken or made if it passes that by 0.15 Å on both sides. Coordinates are in Å from the O, the vacant site, the H or the middle of two H.", "film's_making": "The film is modelled by 8 cubic, periodic and stoichiometric cells of 168 atoms, with no surface and no hydrogen of their own. A learned potential cooled each from a melt, at 10 K/ps from 1,900 to 700 K, at no pressure. r²SCAN relaxed the cells to zero pressure, though a cube keeps a shear stress of about 1 GPa, and aged them: it put a vacancy (neutral, and +2) or a proton at each O, or a hydride beside each metal atom, relaxed, undid that and relaxed again, and kept any form that was over 0.04 eV lower with no O–O or metal–metal bond. A wider search can still find lower ones. A sputtered or ALD film isn't made so, and its structure may differ.", "known_errors": "At 34 sites r²SCAN's search was repeated with twice the effort and another seed. Of their 60 forms, 49 kept their energy within 0.05 eV. Seven came out lower, by up to 0.4 eV (about 30% of r²SCAN's gap), and four higher, by up to 0.75. Forms in five compositions were relaxed again in cells eight times as large, in r²SCAN at the lower cutoff and with no new search. Some bare vacancies then gave their electrons to the band, and fell by 0.4 to 1.5 eV (30% of r²SCAN's gap or more), so the small cell can hold forms that a film wouldn't. They were all three neutral ones whose filled level lay within 0.3 eV of the conduction edge, three of 13 from there to 0.7, and seven of nine at +1 within 0.6, but none of 13 deeper forms. With electrons kept at the defect, 39 levels moved by 0.05 eV (root mean square; 4% of that gap), and 81 formation energies by 0.06, but 20 others, in which more than five atoms move over 0.5 Å, by 0.18 (15%). At the same structures, 16 r²SCAN levels differed in VASP by 0.04 eV, and 40 formation energies by 0.07 (root mean squares; 3 and 5% of the gap). From each method's conduction edge, 29 levels lay on average 0.57 eV higher in r²SCAN than in the RPA with G₀W₀'s edge, and 0.40 higher in HSE06 (19 and 14% of G₀W₀'s gap). DD-PBE0's and HISS's differed from the RPA's by 2 and 5% of it (root mean squares), though their gaps are 17% wider. Those tests were made before the hydroxyl was searched at −1. With about twice the starts its energy stayed within 0.05 eV at 17 of 24 sites, fell at six, by up to 0.3 eV (about 25% of r²SCAN's gap), and rose at one, by 0.4. A site then also starts from the whole cell's other minima, which lowered about one in eight, by a median of 0.3 eV and up to 1.2. Others may be missed by as much. In cells eight times as large, 20 forms with two electrons trapped beside one H were relaxed again too. Five of the nine whose filled level lay over r²SCAN's conduction edge or within 0.3 eV of it gave them to the band, but none of 11 deeper ones. With their electrons kept, their levels moved by 0.05 eV (root mean square; 3% of r²SCAN's gap). With the hydroxyl, 13 r²SCAN levels differed in VASP by 0.02 eV (2% of the gap), and 11 lay on average 0.57 eV over the RPA's, HSE06's 0.36 over, DD-PBE0's 0.04 under and HISS's 0.06 over (19, 12, 1 and 2% of G₀W₀'s gap). The correction for images puts its whole charge at the H, which by a model of two point charges lowers its level by about 0.02 eV.", "lab_check": "We found no measured thermodynamic level or formation energy of this defect in an amorphous film, so those and their trends with composition are unchecked. r²SCAN and HSE06 make H a shallow donor in crystalline ZnO, In₂O₃ and β-Ga₂O₃, as H or muonium is observed to be, while DD-PBE0 and HISS put its (+1/−1) level 0.3 eV under β-Ga₂O₃'s conduction edge. In dense amorphous InGaZnO₄ each method makes the lowest H⁺ stabler than the lowest H⁻ up to the conduction edge, in all eight cells, and in HSE06 no neutral atom was stable at any of 58 sites, as measured carriers and muons imply. A hydroxyl beside two trapped electrons, which was searched after that check, is stabler than the cell's lowest H⁺ at the edge in one of them in DD-PBE0 and HISS, and in none in r²SCAN or HSE06. With no bar set, H⁻'s filled level there (at the 50 or so sites where it stood out from the valence band) was on average 27% shallower in HSE06 than a measured state that grows with H but may be OH's, and 3 to 6% deeper in HISS and DD-PBE0. Five of hydrogen's harmonic wavenumbers in crystalline ZnO and In₂O₃ were 5.3% from measured ones in r²SCAN (root mean square, with the stretches' anharmonicity taken out), which just misses our bar of 5%. HSE06's gap of amorphous InGaZnO₄ is 21% under measured ones, and DD-PBE0's and HISS's are 8 to 9% over.", "cell": {"atoms": "Ga48 Zn24 O96", "side_Å": 12.83, "film's_density_g/cm³": 5.08}, "site": "cell 1, site 114, an O that was chosen at random, apart from its cell's others", "cell's_gap_eV": {"r²SCAN": 2.09, "HSE06": 3.31, "DD-PBE0": 4.66, "HISS": 4.27, "HSE06, relaxed": 3.34}, "calculated_static_permittivity_in_the_correction": 10.4, "charges": [{"charge": "+1", "starting_structures": "62, of which 10 went to another place or bonding", "hydrogen_is": "a hydroxyl", "hydrogen": [{"nearest_O_Å": 0.968, "next_O_Å": 2.18, "between_those_O_Å": 2.69, "nearest_O's_metals": "Zn at 1.98 Å (4 O), Ga at 2.03 Å (5 O)", "Bader_charge_e": 0.58}], "from_the_chosen_site_Å": 2.45, "film's_change": {"furthest_move": "Ga by 1.18 Å", "move_over_0.5_Å": "1 Ga", "bonds_broken": "1 Ga–O", "bonds_made": "1 Ga–O"}, "atoms_within_3.5_Å_xyz": "H 0.00 0.00 0.00; O 0.54 -0.58 0.56; O -1.74 0.76 1.07; Zn -0.79 -0.73 2.02; Ga 1.67 0.72 1.63; O 1.32 2.10 0.48; O -0.85 -1.43 -1.92; O -0.31 1.79 -2.03; Zn 1.56 1.82 -1.45; Ga -1.04 0.24 -2.77; Ga 0.50 -2.61 -1.58; Ga -3.10 0.11 0.03; O 2.42 0.17 -1.95; O 0.72 0.05 3.16; O -2.71 0.57 -1.72; Ga 3.09 -0.93 -0.68; O 3.16 -0.29 1.02; O 2.11 -2.53 -0.76", "H's_wavenumbers_cm⁻¹": [3710, 921, 746], "formation_energy_eV": {"r²SCAN": -0.23, "HSE06": 0.06, "DD-PBE0": 0.63, "HISS": 0.47, "HSE06, relaxed": 0.09}, "of_which_the_images'_correction_in_r²SCAN_eV": 0.12, "a_lower_form_one_hop_away": {"hop": "the proton moves to another O", "barrier_in_r²SCAN_eV": 0.52, "formation_energy_eV": {"r²SCAN": -0.3, "HSE06": -0.03, "DD-PBE0": 0.52, "HISS": 0.34, "HSE06, relaxed": -0.01}}, "to_add_for_a_free_energy_eV": {"for its H, against 0.05 bar of H₂": {"100 °C": 0.45, "250 °C": 0.57}}}, {"charge": "0", "searched_without": "any start from the hydroxyl beside trapped electrons, which with one electron may be a form too, and the lowest", "starting_structures": "2, of which 1 trapped their charge elsewhere in the film and 1 gave electrons to the conduction band", "no_form": "r²SCAN found none here, and the hybrids weren't tried."}, {"charge": "−1", "searched_as": "H⁻ on metal", "starting_structures": "45, of which 13 went to another place or bonding and 1 gave electrons to the conduction band", "hydrogen_is": "H on metal", "hydrogen": [{"nearest_O_Å": 2.682, "its_metals": "Ga at 1.55 Å (3 O)", "Bader_charge_e": -0.38}], "from_the_chosen_site_Å": 3.27, "film's_change": {"furthest_move": "Ga by 0.98 Å", "move_over_0.5_Å": "1 Ga", "bonds_broken": "1 Ga–O"}, "atoms_within_3.5_Å_xyz": "H 0.00 0.00 0.00; Ga 1.25 -0.51 0.77; O 1.70 -2.07 -0.21; O 0.70 -0.11 2.62; O 1.30 2.26 1.24; O 2.02 1.63 -1.47; O 3.00 0.18 0.91; O -0.50 2.89 -1.24; Ga -0.03 3.24 0.46; Ga 0.49 -3.28 -0.79; O -3.10 1.27 -0.93", "H's_wavenumbers_cm⁻¹": [1935, 729, 554], "highest_filled_Kohn–Sham_level_with_over_8%_on_H,_where_near_or_over_the_valence_edge_eV": {"HSE06": -3.31, "HSE06, relaxed": -3.32}, "formation_energy_eV": {"r²SCAN": 0.6, "HSE06": 0.39, "DD-PBE0": -0.15, "HISS": 0.06, "HSE06, relaxed": 0.36}, "of_which_the_images'_correction_in_r²SCAN_eV": 0.14, "a_lower_form_one_hop_away": {"hop": "H moves among the metals", "barrier_in_r²SCAN_eV": 0.68, "formation_energy_eV": {"r²SCAN": 0.2, "HSE06": -0.03, "DD-PBE0": -0.6, "HISS": -0.43, "HSE06, relaxed": -0.06}}, "to_add_for_a_free_energy_eV": {"for its H, against 0.05 bar of H₂": {"100 °C": 0.31}}}, {"charge": "−1", "searched_as": "a hydroxyl beside two trapped electrons", "starting_structures": "83, of which 3 gave electrons to the conduction band, 30 went to another place or bonding and 1 trapped their charge elsewhere in the film", "hydrogen_is": "a hydroxyl", "hydrogen": [{"nearest_O_Å": 0.966, "next_O_Å": 2.51, "between_those_O_Å": 3.35, "nearest_O's_metals": "Ga at 1.93 Å (4 O), Ga at 2.15 Å (6 O)", "Bader_charge_e": 0.59}], "trapped_electrons": {"in_a_bond_whose_level_is_mixed_with_r²SCAN's_highest_valence_state,_or_lies_under_it": "Ga with 3 O (and gains 0.52 e), Ga with 3 O (and gains 0.70 e)", "closest_of_those_metals": "Ga–Ga at 2.47 Å, against 3.18 in the perfect film"}, "from_the_chosen_site_Å": 3.38, "film's_change": {"furthest_move": "O by 2.86 Å", "move_over_0.5_Å": "5 O and 1 Ga", "bonds_broken": "4 Ga–O and 1 Zn–O", "bonds_made": "3 Ga–O and 2 Zn–O"}, "atoms_within_3.5_Å_xyz": "H 0.00 0.00 0.00; O -0.16 -0.83 0.48; O 1.78 1.53 -0.89; Ga 0.17 -2.49 -0.43; Ga 1.38 -1.23 1.92; O -0.70 2.72 -0.61; O 1.03 2.05 1.80; Ga 0.46 2.30 -1.99; O 1.74 -2.51 0.58; O 2.82 0.04 1.59; Ga 2.70 1.70 0.78; O 0.37 -0.26 3.30; Ga -0.21 3.16 1.07; O -0.19 1.08 -3.20", "H's_wavenumbers_cm⁻¹": [3748, 836, 509], "trapped_electrons'_Kohn–Sham_level_eV": {"HSE06": -2.77, "DD-PBE0": -3.99, "HISS": -3.49, "HSE06, relaxed": -2.77}, "formation_energy_eV": {"r²SCAN": 0.37, "HSE06": 0.13, "DD-PBE0": -0.34, "HISS": -0.04, "HSE06, relaxed": 0.09}, "of_which_the_images'_correction_in_r²SCAN_eV": 0.14, "relaxed_at_+1,_in_r²SCAN_at_the_lower_cutoff": {"over_the_form_given_at_+1_eV": 2.77, "film's_furthest_atom_from_its_first_place_Å": 4.36}}], "level_(+1/−1)_from_the_conduction_edge_eV": {"r²SCAN": 0.3, "HSE06": 0.03, "DD-PBE0": -0.48, "HISS": -0.26, "HSE06, relaxed": 0.0}, "that_level_with_each_form_at_−1_eV": {"searched as H⁻ on metal": {"r²SCAN": 0.41, "HSE06": 0.16, "DD-PBE0": -0.39, "HISS": -0.21, "HSE06, relaxed": 0.14}, "searched as a hydroxyl beside two trapped electrons": {"r²SCAN": 0.3, "HSE06": 0.03, "DD-PBE0": -0.48, "HISS": -0.26, "HSE06, relaxed": 0.0}}, "that_level_with_the_lower_forms_one_hop_away_eV": {"r²SCAN": 0.25, "HSE06": 0.0, "DD-PBE0": -0.56, "HISS": -0.39, "HSE06, relaxed": -0.03}, "stable_charge_at_the_conduction_edge,_before_any_hop": {"r²SCAN": "+1", "HSE06": "+1", "DD-PBE0": "−1", "HISS": "−1", "HSE06, relaxed": "+1"}, "those_methods_agree_on_it": false, "notes": ["In HSE06 and relaxed HSE06, the other charge is the stable one after that hop.", "In the second form at −1, the film doesn't go back once the defect is undone, but in r²SCAN stays 3.36 eV over where it began."], "note_on_the_runs": "A run of rough relaxations has up to four, with the time of all and the steps of the longest.", "run_times": ["rough r²SCAN relaxations of a search, in our DFT code, 55 runs (168 to 169 atoms): 110 to 1,265 s each on 4 vCPUs (AMD EPYC, Intel Xeon).", "relaxations with a learned potential, and not DFT, 2 runs (169 atoms): 5 to 7 s each on one shared H100.", "r²SCAN relaxation and single point, in our DFT code, 4 runs (168 to 169 atoms): 154 to 483 s each on 8 vCPUs (AMD EPYC, Intel Xeon).", "single points in HSE06, DD-PBE0, HISS, with the search for lower states, in our DFT code, 3 runs (169 atoms): 1,104 to 1,850 s each on 16 vCPUs (Intel Xeon 6975P-C, Intel Xeon Platinum 8488C).", "HSE06 relaxation and single point, in our DFT code, 3 runs (169 atoms): 569 to 747 s each on 16 vCPUs (Intel Xeon 6975P-C).", "r²SCAN force constants by finite differences, in our DFT code, 3 runs (169 atoms): 260 to 507 s each on 8 vCPUs (AMD EPYC, Intel Xeon).", "the molecule H₂ in each method, in our DFT code (2 atoms): 56 s on one H200.", "rough r²SCAN relaxations of a search, in our DFT code (168 atoms): 7 s on one H200.", "r²SCAN relaxation and single point, in our DFT code (168 atoms): 11 s on one H200.", "single points in HSE06, DD-PBE0, HISS, with the search for lower states, in our DFT code (168 atoms): 36 s on one H200.", "HSE06 relaxation and single point, in our DFT code (168 atoms): 18 s on one H200.", "single points in r²SCAN, HSE06, DD-PBE0, HISS, with the search for lower states, in our DFT code (168 atoms): 130 s on one H200.", "single points in HSE06, with the search for lower states, in our DFT code (168 atoms): 34 s on one H200."]}